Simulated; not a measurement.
{"series": "Core levels of the products of the adsorption of compounds of W on bare Rh(111)", "what_changes": "the ligands", "about": "These values are gathered from the members' own records, and the series may have further members that aren't given here. A pair of members is compared in the methods that have both. The methods disagree on it if two put it in opposite orders, each by more than any stated margin, and it's otherwise too close to tell if one is within that margin. Signs are counted likewise. A percentage is null where the mean size is within the margin. Agreement between methods doesn't show that they're right.", "quantities": [{"quantity": "W 4f7/2 binding energy from the Fermi level, in eV", "methods_and_checks": ["Plane-wave PAW DFT in VASP 6.6.1, as the difference of total energies with and without a core hole, corrected on a surface for the hole's periodic images. Each functional takes the same structure, which r²SCAN+rVV10 in our DFT code relaxed, mostly from a learned potential's proposal. Each element's binding energies are tied to one measured line, so the functionals' agreement on their size shows little, and it's their changes between members that test them. The runs have a frozen core, and on our test molecules r²SCAN's 2p shifts of Al, Si, P and S were on average 6 to 7% larger than all-electron PySCF's, by up to 0.6 eV, and some metals' were off by as large a share or more. A small shift whose initial- and final-state parts nearly cancel can be off by a larger one. A member with unlike atoms of an element gives the sort that its note names. Unless the quantity names an element, that atom can be of another element from one member to the next, as the one that binds comes first. Outside metals each face has its own zero, its vacuum level, so a change of binding energy between faces includes that of their potentials, and spectra wouldn't show it as it stands. Members can differ in their site and coverage, and their own records have the known errors."], "members": [{"member": "WOCl4", "note": "4f7/2 of W in Cl2OW, bonded to O and 2 Cl, and to 2 Rh of the surface; its sort is unchecked against measurements", "r²SCAN": 32.87, "RPBE": 32.74, "PBEsol": 32.71}, {"member": "WCl6", "note": "4f7/2 of W in Cl5W, bonded to 5 Cl, and to 3 Rh of the surface; its sort is unchecked against measurements", "r²SCAN": 32.36, "RPBE": 32.33, "PBEsol": 32.33}, {"member": "W(CO)6", "note": "4f7/2 of W in C4O4W, bonded to 4 C, and to 3 Rh of the surface; its sort is unchecked against measurements", "r²SCAN": 30.92, "RPBE": 30.95, "PBEsol": 30.93}], "agreement": {"margin": 0.1, "all methods": {"on_each_member's_sign": {"agree": 3, "disagree": 0}, "on_each_pair's_order": {"agree": 3, "disagree": 0}}, "RPBE against r²SCAN": {"on_each_member's_sign": {"agree": 3, "disagree": 0}, "on_each_pair's_order": {"agree": 3, "disagree": 0}, "mean_difference": -0.0433, "mean_absolute_difference_as_percent_of_the_mean_size": 0.2, "mean_absolute_difference_in_changes_between_members_as_percent_of_their_mean_size": 8.2}, "PBEsol against r²SCAN": {"on_each_member's_sign": {"agree": 3, "disagree": 0}, "on_each_pair's_order": {"agree": 3, "disagree": 0}, "mean_difference": -0.06, "mean_absolute_difference_as_percent_of_the_mean_size": 0.2, "mean_absolute_difference_in_changes_between_members_as_percent_of_their_mean_size": 8.7}}}, {"quantity": "shift of the named atom's line from the free molecule's, in eV", "methods_and_checks": ["Plane-wave PAW DFT in VASP 6.6.1, as the difference of total energies with and without a core hole, corrected on a surface for the hole's periodic images. Each functional takes the same structure, which r²SCAN+rVV10 in our DFT code relaxed, mostly from a learned potential's proposal. Each element's binding energies are tied to one measured line, so the functionals' agreement on their size shows little, and it's their changes between members that test them. The runs have a frozen core, and on our test molecules r²SCAN's 2p shifts of Al, Si, P and S were on average 6 to 7% larger than all-electron PySCF's, by up to 0.6 eV, and some metals' were off by as large a share or more. A small shift whose initial- and final-state parts nearly cancel can be off by a larger one. A member with unlike atoms of an element gives the sort that its note names. Unless the quantity names an element, that atom can be of another element from one member to the next, as the one that binds comes first. Outside metals each face has its own zero, its vacuum level, so a change of binding energy between faces includes that of their potentials, and spectra wouldn't show it as it stands. Members can differ in their site and coverage, and their own records have the known errors."], "members": [{"member": "WOCl4", "note": "4f7/2 of W in Cl2OW, bonded to O and 2 Cl, and to 2 Rh of the surface; counted from free WOCl4's W bonded to O and 4 Cl; its sort is unchecked against measurements", "r²SCAN": -4.88, "RPBE": -4.71, "PBEsol": -4.41}, {"member": "WCl6", "note": "4f7/2 of W in Cl5W, bonded to 5 Cl, and to 3 Rh of the surface; counted from free WCl6's W bonded to 6 Cl; its sort is unchecked against measurements", "r²SCAN": -5.68, "RPBE": -5.34, "PBEsol": -5.01}], "agreement": {"margin": 0.1, "all methods": {"on_each_member's_sign": {"agree": 2, "disagree": 0}, "on_each_pair's_order": {"agree": 1, "disagree": 0}}, "RPBE against r²SCAN": {"on_each_member's_sign": {"agree": 2, "disagree": 0}, "on_each_pair's_order": {"agree": 1, "disagree": 0}, "mean_difference": 0.255, "mean_absolute_difference_as_percent_of_the_mean_size": 4.8, "mean_absolute_difference_in_changes_between_members_as_percent_of_their_mean_size": 21.2}, "PBEsol against r²SCAN": {"on_each_member's_sign": {"agree": 2, "disagree": 0}, "on_each_pair's_order": {"agree": 1, "disagree": 0}, "mean_difference": 0.57, "mean_absolute_difference_as_percent_of_the_mean_size": 10.8, "mean_absolute_difference_in_changes_between_members_as_percent_of_their_mean_size": 25.0}}}, {"quantity": "Cl 2p3/2 binding energy from the Fermi level, in eV", "methods_and_checks": ["Plane-wave PAW DFT in VASP 6.6.1, as the difference of total energies with and without a core hole, corrected on a surface for the hole's periodic images. Each functional takes the same structure, which r²SCAN+rVV10 in our DFT code relaxed, mostly from a learned potential's proposal. Each element's binding energies are tied to one measured line, so the functionals' agreement on their size shows little, and it's their changes between members that test them. The runs have a frozen core, and on our test molecules r²SCAN's 2p shifts of Al, Si, P and S were on average 6 to 7% larger than all-electron PySCF's, by up to 0.6 eV, and some metals' were off by as large a share or more. A small shift whose initial- and final-state parts nearly cancel can be off by a larger one. A member with unlike atoms of an element gives the sort that its note names. Unless the quantity names an element, that atom can be of another element from one member to the next, as the one that binds comes first. Outside metals each face has its own zero, its vacuum level, so a change of binding energy between faces includes that of their potentials, and spectra wouldn't show it as it stands. Members can differ in their site and coverage, and their own records have the known errors."], "members": [{"member": "WOCl4", "note": "2p3/2 of Cl, bonded to 3 Rh of the surface; its sort is unchecked against measurements", "r²SCAN": 198.56, "RPBE": 198.65, "PBEsol": 198.71}, {"member": "WCl6", "note": "2p3/2 of Cl, bonded to 3 Rh of the surface; its sort is unchecked against measurements", "r²SCAN": 198.54, "RPBE": 198.62, "PBEsol": 198.68}], "agreement": {"margin": 0.1, "all methods": {"on_each_member's_sign": {"agree": 2, "disagree": 0}, "on_each_pair's_order": {"agree": 0, "disagree": 0, "too_close_to_tell": 1}}, "RPBE against r²SCAN": {"on_each_member's_sign": {"agree": 2, "disagree": 0}, "on_each_pair's_order": {"agree": 0, "disagree": 0, "too_close_to_tell": 1}, "mean_difference": 0.085, "mean_absolute_difference_as_percent_of_the_mean_size": 0.0, "mean_absolute_difference_in_changes_between_members_as_percent_of_their_mean_size": null}, "PBEsol against r²SCAN": {"on_each_member's_sign": {"agree": 2, "disagree": 0}, "on_each_pair's_order": {"agree": 0, "disagree": 0, "too_close_to_tell": 1}, "mean_difference": 0.145, "mean_absolute_difference_as_percent_of_the_mean_size": 0.1, "mean_absolute_difference_in_changes_between_members_as_percent_of_their_mean_size": null}}}, {"quantity": "O 1s binding energy from the Fermi level, in eV", "methods_and_checks": ["Plane-wave PAW DFT in VASP 6.6.1, as the difference of total energies with and without a core hole, corrected on a surface for the hole's periodic images. Each functional takes the same structure, which r²SCAN+rVV10 in our DFT code relaxed, mostly from a learned potential's proposal. Each element's binding energies are tied to one measured line, so the functionals' agreement on their size shows little, and it's their changes between members that test them. The runs have a frozen core, and on our test molecules r²SCAN's 2p shifts of Al, Si, P and S were on average 6 to 7% larger than all-electron PySCF's, by up to 0.6 eV, and some metals' were off by as large a share or more. A small shift whose initial- and final-state parts nearly cancel can be off by a larger one. A member with unlike atoms of an element gives the sort that its note names. Unless the quantity names an element, that atom can be of another element from one member to the next, as the one that binds comes first. Outside metals each face has its own zero, its vacuum level, so a change of binding energy between faces includes that of their potentials, and spectra wouldn't show it as it stands. Members can differ in their site and coverage, and their own records have the known errors."], "members": [{"member": "WOCl4", "note": "1s of O in Cl2OW, bonded to W, and to Rh of the surface; its sort is unchecked against measurements", "r²SCAN": 530.3, "RPBE": 530.33, "PBEsol": 530.51}, {"member": "W(CO)6", "note": "1s of O in C4O4W, bonded to C, and to Rh of the surface; its sort is unchecked against measurements", "r²SCAN": 531.1, "RPBE": 531.1, "PBEsol": 531.22}], "agreement": {"margin": 0.1, "all methods": {"on_each_member's_sign": {"agree": 2, "disagree": 0}, "on_each_pair's_order": {"agree": 1, "disagree": 0}}, "RPBE against r²SCAN": {"on_each_member's_sign": {"agree": 2, "disagree": 0}, "on_each_pair's_order": {"agree": 1, "disagree": 0}, "mean_difference": 0.015, "mean_absolute_difference_as_percent_of_the_mean_size": 0.0, "mean_absolute_difference_in_changes_between_members_as_percent_of_their_mean_size": 3.8}, "PBEsol against r²SCAN": {"on_each_member's_sign": {"agree": 2, "disagree": 0}, "on_each_pair's_order": {"agree": 1, "disagree": 0}, "mean_difference": 0.165, "mean_absolute_difference_as_percent_of_the_mean_size": 0.0, "mean_absolute_difference_in_changes_between_members_as_percent_of_their_mean_size": 11.3}}}, {"quantity": "shift from the substrate's own line, of a surface atom that the species has changed, in eV", "methods_and_checks": ["Plane-wave PAW DFT in VASP 6.6.1, as the difference of total energies with and without a core hole, corrected on a surface for the hole's periodic images. Each functional takes the same structure, which r²SCAN+rVV10 in our DFT code relaxed, mostly from a learned potential's proposal. Each element's binding energies are tied to one measured line, so the functionals' agreement on their size shows little, and it's their changes between members that test them. The runs have a frozen core, and on our test molecules r²SCAN's 2p shifts of Al, Si, P and S were on average 6 to 7% larger than all-electron PySCF's, by up to 0.6 eV, and some metals' were off by as large a share or more. A small shift whose initial- and final-state parts nearly cancel can be off by a larger one. A member with unlike atoms of an element gives the sort that its note names. Unless the quantity names an element, that atom can be of another element from one member to the next, as the one that binds comes first. Outside metals each face has its own zero, its vacuum level, so a change of binding energy between faces includes that of their potentials, and spectra wouldn't show it as it stands. Members can differ in their site and coverage, and their own records have the known errors."], "members": [{"member": "WOCl4", "note": "3d5/2 of surface Rh bonded to 9 Rh, and to O of the species; its sort is unchecked against measurements", "r²SCAN": -0.31, "RPBE": -0.32, "PBEsol": -0.32}, {"member": "WCl6", "note": "3d5/2 of surface Rh bonded to 9 Rh, and to Cl of the species; its sort is unchecked against measurements", "r²SCAN": -0.34, "RPBE": -0.34, "PBEsol": -0.33}, {"member": "W(CO)6", "note": "3d5/2 of surface Rh bonded to 9 Rh, and to C of the species; its sort is unchecked against measurements", "r²SCAN": -0.36, "RPBE": -0.35, "PBEsol": -0.36}], "agreement": {"margin": 0.1, "all methods": {"on_each_member's_sign": {"agree": 3, "disagree": 0}, "on_each_pair's_order": {"agree": 0, "disagree": 0, "too_close_to_tell": 3}}, "RPBE against r²SCAN": {"on_each_member's_sign": {"agree": 3, "disagree": 0}, "on_each_pair's_order": {"agree": 0, "disagree": 0, "too_close_to_tell": 3}, "mean_difference": 0.0, "mean_absolute_difference_as_percent_of_the_mean_size": 2.0, "mean_absolute_difference_in_changes_between_members_as_percent_of_their_mean_size": null}, "PBEsol against r²SCAN": {"on_each_member's_sign": {"agree": 3, "disagree": 0}, "on_each_pair's_order": {"agree": 0, "disagree": 0, "too_close_to_tell": 3}, "mean_difference": 0.0, "mean_absolute_difference_as_percent_of_the_mean_size": 2.0, "mean_absolute_difference_in_changes_between_members_as_percent_of_their_mean_size": null}}}]}